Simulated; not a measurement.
{"formula": "TiCl3", "space_group": "C2/m", "property": "altermagnetism and spin splitting", "method": {"name": "r²SCAN+U+rVV10 (U = 1.4 eV on Ti)", "program": "dft", "known_error": "Its classing of a given order agreed with a second analysis for all 137 antiferromagnets in our tests, so it is as sure as the calculated order and structure."}, "notes": ["These values belong to the calculated collinear order, which may well not be the real one, and another order would have others.", "In the calculated order, spins are opposed in all of the Ti–Ti pairs at 3.48 Å and in none at 3.62 Å. The real crystal's pattern can be another.", "The remaining notes are on the crystal's structure and ground state.", "A measured crystal that otherwise matches it is reported with a distortion to a lower symmetry, which the calculated one lacks.", "In our tests on five chlorides and bromides, the gap in r²SCAN with a U was up to 1.5 eV too narrow.", "r²SCAN+U+rVV10 can choose the wrong magnetic order, or give one to a crystal that really has none.", "A U can give moments to a compound with one d electron that really has none, as it does the metal SrVO₃, and VO₂, whose ions really pair."], "caution": "The crystal's structure or ground state is in some doubt; see the notes after the results.", "structure": {"cell": {"a": 6.115, "b": 10.841, "c": 6.133, "beta": 107.6}, "sites": [["Ti", "4g", 0, 0.1607, 0], ["Cl", "4i", 0.2228, 0, 0.2433], ["Cl", "8j", 0.2461, 0.1764, 0.7653]], "relaxed_in": "r²SCAN+U+rVV10 (U = 1.4 eV on Ti)", "starting_structure": "a measured one from the Crystallography Open Database"}, "values": {"is_altermagnet": false, "largest_spin_moment_within_a_sphere_μB": 0.82}, "ground_state": {"method": "r²SCAN+U+rVV10", "program": "dft", "energy_above_hull_meV_per_atom": 0, "magnetic_order": "antiferromagnetic", "kind_of_order_is_decided_in_this_method": false}, "notes_on_the_results": {"notes": ["It isn't an altermagnet, since a translation takes one spin's atoms to the other's, which makes the two spins' bands the same at every k-point. None of the orders that were searched is one.", "The remaining notes are on the crystal's structure and ground state.", "The crystal's relaxation began in space group C2/m with 24 atoms in the primitive cell, and ended within 0.03 Å of a smaller cell in that group.", "The magnetic order is undecided, since the lowest states are too close to rank with confidence."]}}